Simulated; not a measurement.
{"formula": "MgZnTe2", "space_group": "P-4m2", "property": "point defect", "of": {"defect": "Tb on Zn's site"}, "method": {"name": "r²SCAN+rVV10 supercell at one k-point, searched from several starting structures in PBEsol, corrected for its size, and set against HSE06's band edges, with the 4f electrons of Tb held in the core, as many as Tb³⁺ has", "program": "VASP 6.6.1, with our DFT code for the band edges and the permittivity, and pydefect 0.10.1 for the correction", "known_error": "This sort of defect wasn't checked systematically, but donors' levels deeper than 0.1 eV were 0.4 eV from measured ones on average, and anion vacancies' 0.6 eV; any level at which the 4f shell of Tb gains or loses an electron is missing, and so is any charge that needs one; formation energies were 0.5 eV off for Schottky and Frenkel pairs, nearly all in halides, and a like calculation of neutral oxygen vacancies was 0.8 eV off."}, "notes": ["Charges from +1 to −1 were calculated, in a supercell of 48 atoms whose images lie 11.7 Å apart. There, at one mean-value k-point, away from Γ, VASP relaxed eleven defect structures with PBEsol, and then, with r²SCAN+rVV10, the best at each charge that the defect held. A relaxation stops, often at its first step in the second functional, once it is predicted to gain under 4 meV more in the first or 8 meV in the second, and that gain is counted. One that runs out of steps may have up to 50 meV left. The size correction (after Kumagai and Oba) uses a static permittivity of 8.6 to 8.8 by axis.", "The remaining notes are on the crystal's structure and ground state.", "The gap in r²SCAN+rVV10 is typically 20 to 30% too narrow, by our tests.", "With spin–orbit coupling a gap in r²SCAN+rVV10 is usually too narrow, so it needn't be nearer the real one than the gap without."], "caution": "Some of these results are doubtful; see the notes after them.", "structure": {"cell": {"a": 4.409, "c": 6.319}, "sites": [["Mg", "1a", 0, 0, 0], ["Zn", "1c", 0.5, 0.5, 0.5], ["Te", "2g", 0, 0.5, 0.2651]], "relaxed_in": "r²SCAN+rVV10", "starting_structure": "a calculated one, made by putting other elements into a structure from the Materials Project or the Crystallography Open Database and relaxing it with the learned potential PET-OMat"}, "values": {"host_band_gap_eV": 2.54, "stable_charges": [1, 0], "further_charges_may_be_stable": true, "transition_levels": [{"charges": "+1/0", "above_valence_band_eV": 2.32, "below_conduction_band_eV": 0.23, "kind": "electron localised at the defect"}], "formation_energy_with_fermi_level_at_valence_band_top_eV": {"+1": -0.11, "0": 2.21, "-1": 5.08}, "formation_energy_with_fermi_level_in_mid_gap_eV": 1.16, "growth_for_these_energies": {"favours_the_defect": "most", "chemical_potentials_from_elements_at_0_K_eV": {"Tb": -2.64, "Zn": -0.03}, "in_equilibrium_with": ["the phases into which the crystal would decompose, in its place", "solid ZnTe from the Materials Project", "solid Tb₂Te₃ from the Materials Project", "solid TbZn₁₁ (structure by analogy)"]}, "unpaired_electrons_outside_4f_shells": {"+1": 0, "0": 1}, "capture_of_a_carrier": {"charge_before": 0, "captures": "hole", "zero_phonon_line_eV": 2.32, "relaxation_energy_eV": 0.13, "mean_phonon_energy_meV": null, "huang_rhys_factor": null, "classical_barrier_to_nonradiative_capture_eV": null, "emission_peak_if_radiative_eV": 2.19, "emission_width_at_300_K_eV": 0.19}}, "ground_state": {"method": "r²SCAN+rVV10", "program": "our DFT code", "energy_above_hull_meV_per_atom": 21, "magnetic_order": "none"}, "notes_on_the_results": {"notes": ["Aligned by the mean electrostatic potential, HSE06's valence-band top lies 0.27 eV below r²SCAN+rVV10's, and its conduction-band bottom 0.17 eV above r²SCAN+rVV10's, whose gap is 2.11 eV with the supercell's settings. These values leave out spin–orbit coupling, which narrows the ground state's gap by 0.26 eV. Unless it is said below, a deep level stays put while those edges move, so its depth changes by that edge's shift.", "At the level (+1/0) the electron is localised on a single Tb (one with 4 Te neighbours). Its energy is taken from the orbital that it fills, in the distorted cell with that orbital empty, since r²SCAN would spread it out, and moves with the conduction-band bottom from r²SCAN to HSE06. It isn't known whether the defect can turn negative, since no starting structure put a second electron into the first one's distortion.", "At a charge of +1, it has 4 Te at 2.93 Å, where Zn had 4 Te at 2.66 Å. At a charge of 0 the defect has the localised electron. 66% of its orbital is on one Tb. The Tb's 4 bonds to Te, of 2.93 Å, lengthen by 0.01 Å.", "At a charge of −1 it or the atoms near it can rearrange, but the best such structure that was found misses being stable by 0.32 eV where it comes nearest: it has 4 Te at 2.95 to 3.15 Å and 2 Mg at 3.37 to 3.43 Å, where Zn had 4 Te at 2.66 Å, and lies 0.5 Å off the site, and 2 Mg atoms have moved 0.7 to 0.8 Å towards the defect's site.", "These energies put the crystal 21 meV per atom above its competing phases of other formulas, which is within the functional's error, so it is taken as level with them, which narrows the chemical potentials' range or fixes them.", "At a charge of 0 the defect can capture a hole from the valence-band top, which frees 2.32 eV. The atoms then move, by 1.2 amu^½ Å in mass-weighted distance, and give 0.13 eV to phonons, so the emission peaks at 2.19 eV. Of that relaxation, 0.08 eV is the correction for the cell's size, mostly for the ions' polarisation beyond it. The motion and its forces are only those within the cell. They relax too little within the cell for the phonons' energy to be told from noise, but by a classical estimate the band is 0.19 eV wide at half its height at 300 K. As it came, that energy is 27 meV, for a Huang–Rhys factor of 4.7, which is only for information. The two states' parabolas cross 9.6 eV up, which is the classical barrier to capture without light. Any error in HSE06's gap passes into these energies. This isn't the light of a transition within Tb's own d or f shells, which wasn't calculated. With so little relaxation the barrier can't be told from noise either. In our tests in GaN, this method's emission peaks were 0.15 to 0.9 eV too low.", "The 4f electrons of Tb are held in the core, so any band edge, level or trapping that they would bring is left out. At a charge of −1 the extra electrons spread widely from each of the search's usual starting structures that settled in PBEsol, whose conduction band lies too low. So three distorted starting structures were relaxed again at a k-point where that band lies 0.39 eV higher. The lowest structure that kept those electrons localised was relaxed in r²SCAN+rVV10 at the usual k-point, and kept them there too.", "With the Fermi level less than 0.11 eV above the valence-band top its energy is below zero, so it would form until it had pushed the Fermi level back.", "Only the nearest neighbours are listed, so longer bonds may be left out. HSE06 often makes so wide a gap too narrow, by a few tenths of an eV or, in the widest, by over 2 eV, so levels may lie further from one edge or both than is given, and one just inside the true gap may be missed. The edges' error also passes into the formation energies of charged states, and of those with a shallow or localised carrier.", "The remaining notes are on the crystal's structure and ground state.", "Another structure of this formula, one from Alexandria in space group I-42d, lies 6 meV per atom below the crystal."]}, "run_times": {"this_property": ["Our DFT code, r²SCAN single point, 2 runs (4 atoms): 5 s (72 k-points) and 7 s (294 k-points) on 4 vCPUs (AMD EPYC).", "Our DFT code, r²SCAN single point with band energies, 2 runs (4 atoms, 72 k-points): 5 s (bands at 10 k-points) and 9 s (bands at 63 k-points) on 4 vCPUs (AMD EPYC).", "Our DFT code, HSE06 single point with band energies (4 atoms, 72 k-points, bands at 2 k-points): 29 s on 16 vCPUs (AMD EPYC).", "Our DFT code, r²SCAN single point with band energies (4 atoms, 245 k-points, bands at 4 k-points): 4 s on 4 vCPUs (Intel Xeon 6975P-C).", "Our DFT code, r²SCAN DFPT Γ-point phonons, permittivity and Born charges with their ground state (4 atoms, 108 k-points, 256-point k-mesh for the density and further k-points of its own for the field's response): 42 s on 4 vCPUs (Intel Xeon 6975P-C).", "pydefect, finite-size charge corrections, 17 runs: 2 to 3 s each on 4 vCPUs (AMD EPYC), summing to 46 s.", "Its runs, timed or not, include those on the perfect crystal, and any on an element, but not those behind its hull of competing phases."]}}